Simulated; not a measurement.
{"formula": "Sc3Co6P5", "space_group": "Pmmn", "property": "magnetic ground state among collinear orders", "method": {"name": "r²SCAN", "program": "dft", "known_error": "On metals of V to Ni other than oxides and halides in our tests, it told rightly whether a magnet has a net moment or is an antiferromagnet in 82 of 96, made strong magnets' net moments 14% too large on average, and gave moments to 13 of 22 that have no magnetic order. Its competing phases and elements may have used any of our builds. Put on one zero, their energies agreed within 0.13 meV per atom in nine of ten, but about one magnetic run in fifty ended in another state."}, "notes": ["The moments are spins alone, and a site's is that within a sphere whose radius is about 0.4 of its atom's shortest bond.", "A label such as Sc1 counts that element's sites, in the structure's order.", "The polarisation is averaged over about 0.1 eV.", "Moments that are too large can reverse the polarisation's sign, as they do in iron.", "r²SCAN puts the magnetic metals Cr, Fe and Co too low in energy beside many of their compounds, so one that has been made can seem unstable, most of all where that element is among its competing phases.", "In our tests r²SCAN made most magnetic metals' net moments too large, a few by over half. A weak moment can be several times too large, and even a large one may not be real."], "caution": "Some of these results are doubtful; see the notes after them.", "structure": {"origin_choice": 2, "cell": {"a": 3.61, "b": 11.228, "c": 8.837}, "sites": [["Sc", "2a", 0.25, 0.25, 0.2423], ["Sc", "4e", 0.25, 0.5925, 0.2543], ["Co", "2b", 0.25, 0.75, 0.0139], ["Co", "2b", 0.25, 0.75, 0.5215], ["Co", "4e", 0.25, 0.0804, 0.4895], ["Co", "4e", 0.25, 0.5543, 0.905], ["P", "2a", 0.25, 0.25, 0.6191], ["P", "4e", 0.25, 0.1307, 0.9755], ["P", "4e", 0.25, 0.5773, 0.6539]], "relaxed_in": "r²SCAN", "starting_structure": "a calculated one from the Alexandria database"}, "values": {"magnetic_order": "ferrimagnetic", "kind_of_order_is_decided_in_this_method": true, "net_moment_μB_per_formula_unit": 0.29, "magnetisation_T": 0.019, "site_moments_μB": {"Sc1": 0.03, "Co1": -0.1, "Co2": 0.66, "Co3": 0.5, "Co4": -0.64}, "spin_polarisation_at_fermi_level_percent": 20, "list_of_orders": [{"order": "the ground state's order (spins opposed in none of the Co3–Co3 pairs at 2.56 Å, none of the Co4–Co4 pairs at 2.75 Å, all of the Co3–Co4 pairs at 3.94 Å and all at 5.38 Å)", "energy_meV_per_magnetic_atom": 0}, {"order": "spins opposed in none of the Co3–Co3 pairs at 2.56 Å, all of the Co4–Co4 pairs at 2.75 Å, all of the Co3–Co4 pairs at 3.94 Å and none at 5.38 Å (0.2 to 0.6 μB on only 5/6 of the Co)", "energy_meV_per_magnetic_atom": 9.5}, {"order": "spins opposed in all of the Co3–Co3 pairs at 2.56 Å, none of the Co4–Co4 pairs at 2.75 Å, all of the Co3–Co4 pairs at 3.94 Å and all at 5.38 Å", "energy_meV_per_magnetic_atom": 10.8}]}, "ground_state": {"method": "r²SCAN", "program": "dft", "energy_above_hull_meV_per_atom": 48}, "notes_on_the_results": {"notes": ["By their coarse meshes of k-points, the list's energies can be several meV off.", "Spins are parallel out to 3.81 Å, and opposed in all of the Co3–Co4 pairs at 3.94 Å and in all at 3.97 Å.", "This is the lowest state found from 75 collinear starts. The list's distances and energies, per magnetic atom, are from rougher runs with fewer k-points, on the structure relaxed from parallel spins. With the two compared states relaxed and with the full k-points, this state lies 10.0 meV per magnetic atom below parallel spins. The list leaves out further states, from +11.7 up. The atoms that count as magnetic here are 5/6 of the Co."]}}